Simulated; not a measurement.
{"formula": "Sn3B4O9", "space_group": "P2_1/c", "property": "refractive index and optical absorption", "method": {"name": "r²SCAN by independent particles, moved to HSE06's gap, without excitons, local fields, phonons or spin–orbit coupling", "program": "dft", "known_error": "In our tests on 54 crystals with direct gaps over 1.2 eV, it missed the refractive index measured below the gap by 3% on average, while Abbe numbers were about a quarter too high, and absorption near the edge was often only half the measured."}, "notes": ["The onsets share the error of HSE06's gap. In our tests on 31 oxides and halides of Zn, Cd, Ga, In, Ge, Sn or Sb, HSE06's gap was nearly always narrower than the measured one, by 0.55 eV on average.", "The remaining notes are on the crystal's structure and ground state.", "The gap in r²SCAN is typically 20 to 30% too narrow, by our tests."], "values": {"refractive_index_at_long_wavelengths": 1.91, "electronic_permittivity": 3.66, "refractive_index_at_589_nm": 1.97, "refractive_index_at_589_nm_by_polarisation": {"along b": 1.96, "at 10° from c": 1.96, "at 23° from a": 1.99}, "birefringence_at_long_wavelengths": 0.017, "birefringence_at_589_nm": 0.023, "abbe_number": 22, "onset_of_direct_absorption_at_1_per_μm_eV": 4.16, "onset_above_band_gap_eV": 0.46, "onset_of_direct_absorption_at_10_per_μm_eV": 4.64, "direct_absorption_at_589_nm_per_μm": 0, "efficiency_of_an_ideal_solar_cell_0.5_μm_thick_by_direct_absorption_percent": 0.0}, "structure": {"cell": {"a": 7.689, "b": 12.157, "c": 10.762, "beta": 122.63}, "sites": [["Sn", "4e", 0.0258, 0.1465, 0.3688], ["Sn", "4e", 0.2985, 0.1126, 0.8426], ["Sn", "4e", 0.3503, 0.6676, 0.9501], ["B", "4e", 0.0415, 0.2107, 0.1126], ["B", "4e", 0.2427, 0.0415, 0.1538], ["B", "4e", 0.2967, 0.6733, 0.6441], ["B", "4e", 0.3793, 0.2196, 0.1251], ["O", "4e", 0.0475, 0.7423, 0.8078], ["O", "4e", 0.0828, 0.0951, 0.151], ["O", "4e", 0.0926, 0.7294, 0.548], ["O", "4e", 0.2402, 0.2305, 0.6647], ["O", "4e", 0.2677, 0.5667, 0.6882], ["O", "4e", 0.3027, 0.2481, 0.4699], ["O", "4e", 0.378, 0.0995, 0.1328], ["O", "4e", 0.4014, 0.6761, 0.5663], ["O", "4e", 0.4068, 0.7388, 0.7863]], "relaxed_in": "r²SCAN", "starting_structure": "a calculated one from the Open Quantum Materials Database"}, "ground_state": {"method": "r²SCAN", "program": "dft", "energy_above_hull_meV_per_atom": 0, "magnetic_order": "none"}, "notes_on_the_results": {"notes": ["Every transition is moved up by 0.58 eV, which makes the least direct gap 3.71 eV, as in HSE06. That is also its band gap, to within 0.02 eV.", "The transition across r²SCAN's least direct gap, at Γ, is forbidden or nearly so: its Kane energy 2|p|²/m is under 0.01 eV. The first transition at that point whose mean Kane energy is 1 eV or more lies 1.13 eV higher.", "Direct absorption that is under 1 per μm, but can still matter in a thick piece, begins at the least direct gap of 3.71 eV.", "Some polarisation reaches 1 per μm at 4.12 eV, and at 4.51 eV all of them do, a spread of 0.39 eV. The first polarisation lies along b and the last at 11° from c, 90° apart.", "Up to 11 eV, the mean ε₂, smoothed by 0.1 eV, has a peak of 4.5 at 6.1 eV."]}, "run_times": {"this_property": ["HSE06 single point with band energies (64 atoms, 8 k-points, bands at 5 k-points): 45 s on 32 vCPUs (AMD EPYC).", "r²SCAN single point with independent-particle optics (64 atoms, 24 k-points, 400 bands, k·p interpolation between the k-points): 84 s on 16 vCPUs (AMD EPYC).", "r²SCAN single point with independent-particle optics (64 atoms, 24 k-points, 1 k-point for the optics, 98 empty bands): 41 s on 16 vCPUs (AMD EPYC).", "Together these used 57 vCPU-minutes."]}}